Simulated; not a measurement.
{"series": "The ions of Cr(C6H6)(CO)ₙ, in the gas", "what_changes": "the number of CO ligands, n", "about": "These values are gathered from the members' own records, and the series may have further members that aren't given here. A pair of members is compared in the methods that have both. The methods disagree on it if two put it in opposite orders, each by more than any stated margin, and it's otherwise too close to tell if one is within that margin. Signs are counted likewise. A percentage is null where the mean size is within the margin. Agreement between methods doesn't show that they're right.", "quantities": [{"quantity": "the vertical ionisation energy, in eV", "methods_and_checks": ["Single points in PySCF, in a triple-zeta basis with diffuse functions (quadruple zeta for CCSD(T)), on ωB97X-D3(BJ) structures, with a shared spin–orbit shift and, unless the value is vertical, zero-point energy. A member may never have been made. The check that follows covers only the members that are marked as within it. On 24 measured vertical ionisation energies of transition metals' compounds (d⁰ and d¹⁰ halides and oxides, metallocenes and two carbonyls), ωB97M-V is off by a mean of 0.22 eV (2.3%), which passes the limit of 5% that was set beforehand, as do its trends."], "members": [{"member": "Cr(C6H6)", "ωB97M-V": 5.23, "PBE0-D3(BJ)": 5.51, "r²SCAN-D4": 5.83, "B2GP-PLYP-D3(BJ)": 5.3, "CCSD(T)": 5.41}, {"member": "Cr(C6H6)(CO)2", "note": "The methods disagree on the spin of Cr(C6H6)(CO)2: the singlet is lower in B2GP-PLYP-D3(BJ), by up to 1.10 eV. The relaxed Cr(C6H6)(CO)2 is taken as the triplet in every method. In the reference determinant of B2GP-PLYP-D3(BJ), Cr(C6H6)(CO)2 is a mixture of spins (⟨S²⟩ is 2.70, against 2.00 for a pure triplet), which makes B2GP-PLYP-D3(BJ) less sure.", "ωB97M-V": 6.43, "PBE0-D3(BJ)": 6.63, "r²SCAN-D4": 6.9, "B2GP-PLYP-D3(BJ)": 6.5}, {"member": "Cr(C6H6)(CO)3", "note": "The double hybrid lies 0.66 eV outside the other functionals' range for this value. Either side may be wrong, as where one determinant describes a species badly. In PBE0-D3(BJ) and r²SCAN-D4, Cr(C6H6)(CO)3⁺ at the neutral's structure slid away from the electronic state that it started in.", "ωB97M-V": 7.15, "PBE0-D3(BJ)": 7.3, "r²SCAN-D4": 7.49, "B2GP-PLYP-D3(BJ)": 8.15}], "agreement": {"margin": 0.05, "all methods": {"on_each_member's_sign": {"agree": 3, "disagree": 0}, "on_each_pair's_order": {"agree": 3, "disagree": 0}}, "PBE0-D3(BJ) against ωB97M-V": {"on_each_member's_sign": {"agree": 3, "disagree": 0}, "on_each_pair's_order": {"agree": 3, "disagree": 0}, "mean_difference": 0.21, "mean_absolute_difference_as_percent_of_the_mean_size": 3.3, "mean_absolute_difference_in_changes_between_members_as_percent_of_their_mean_size": 6.8}, "r²SCAN-D4 against ωB97M-V": {"on_each_member's_sign": {"agree": 3, "disagree": 0}, "on_each_pair's_order": {"agree": 3, "disagree": 0}, "mean_difference": 0.47, "mean_absolute_difference_as_percent_of_the_mean_size": 7.5, "mean_absolute_difference_in_changes_between_members_as_percent_of_their_mean_size": 13.5}, "B2GP-PLYP-D3(BJ) against ωB97M-V": {"on_each_member's_sign": {"agree": 3, "disagree": 0}, "on_each_pair's_order": {"agree": 3, "disagree": 0}, "mean_difference": 0.38, "mean_absolute_difference_as_percent_of_the_mean_size": 6.1, "mean_absolute_difference_in_changes_between_members_as_percent_of_their_mean_size": 48.4}}}, {"quantity": "the adiabatic ionisation energy, in eV", "methods_and_checks": ["Single points in PySCF, in a triple-zeta basis with diffuse functions (quadruple zeta for CCSD(T)), on ωB97X-D3(BJ) structures, with a shared spin–orbit shift and, unless the value is vertical, zero-point energy. A member may never have been made. Each ion has the lowest form that any start reached. Other isomers weren't searched for, and may lie lower. The check that follows covers only the members that are marked as within it. On 23 measured adiabatic ionisation energies of transition metals' compounds (small oxides, carbonyls, Cp compounds and three monofluorides), ωB97M-V is off by a mean of 0.22 eV (2.9%), which passes the limit of 5% that was set beforehand, as do its trends."], "members": [{"member": "Cr(C6H6)", "ωB97M-V": 5.02, "PBE0-D3(BJ)": 5.36, "r²SCAN-D4": 5.57, "B2GP-PLYP-D3(BJ)": 5.19, "CCSD(T)": 5.18}, {"member": "Cr(C6H6)(CO)2", "note": "The methods disagree on the spin of Cr(C6H6)(CO)2: the singlet is lower in B2GP-PLYP-D3(BJ), by up to 1.10 eV. The relaxed Cr(C6H6)(CO)2 is taken as the triplet in every method. In the reference determinant of B2GP-PLYP-D3(BJ), Cr(C6H6)(CO)2 is a mixture of spins (⟨S²⟩ is 2.70, against 2.00 for a pure triplet), which makes B2GP-PLYP-D3(BJ) less sure. Its own record has more doubts.", "ωB97M-V": 5.93, "PBE0-D3(BJ)": 6.15, "r²SCAN-D4": 6.56, "B2GP-PLYP-D3(BJ)": 6.17}, {"member": "Cr(C6H6)(CO)3", "note": "ωB97M-V lies 0.34 eV outside the other functionals' range for this value, so the main value is unsure. In smaller compounds of transition metals where it did so, CCSD(T) usually lay towards the others. The double hybrid lies 0.74 eV outside the other functionals' range for this value. Either side may be wrong, as where one determinant describes a species badly.", "ωB97M-V": 6.7, "PBE0-D3(BJ)": 7.04, "r²SCAN-D4": 7.3, "B2GP-PLYP-D3(BJ)": 8.03}], "agreement": {"margin": 0.05, "all methods": {"on_each_member's_sign": {"agree": 3, "disagree": 0}, "on_each_pair's_order": {"agree": 3, "disagree": 0}}, "PBE0-D3(BJ) against ωB97M-V": {"on_each_member's_sign": {"agree": 3, "disagree": 0}, "on_each_pair's_order": {"agree": 3, "disagree": 0}, "mean_difference": 0.3, "mean_absolute_difference_as_percent_of_the_mean_size": 5.1, "mean_absolute_difference_in_changes_between_members_as_percent_of_their_mean_size": 7.1}, "r²SCAN-D4 against ωB97M-V": {"on_each_member's_sign": {"agree": 3, "disagree": 0}, "on_each_pair's_order": {"agree": 3, "disagree": 0}, "mean_difference": 0.593, "mean_absolute_difference_as_percent_of_the_mean_size": 10.1, "mean_absolute_difference_in_changes_between_members_as_percent_of_their_mean_size": 4.8}, "B2GP-PLYP-D3(BJ) against ωB97M-V": {"on_each_member's_sign": {"agree": 3, "disagree": 0}, "on_each_pair's_order": {"agree": 3, "disagree": 0}, "mean_difference": 0.58, "mean_absolute_difference_as_percent_of_the_mean_size": 9.9, "mean_absolute_difference_in_changes_between_members_as_percent_of_their_mean_size": 69.0}}}, {"quantity": "the adiabatic electron affinity, in eV", "methods_and_checks": ["Single points in PySCF, in a triple-zeta basis with diffuse functions (quadruple zeta for CCSD(T)), on ωB97X-D3(BJ) structures, with a shared spin–orbit shift and, unless the value is vertical, zero-point energy. A member may never have been made. Each ion has the lowest form that any start reached. Other isomers weren't searched for, and may lie lower. The check that follows covers only the members that are marked as within it. On 36 measured adiabatic electron affinities of transition metals' compounds (mostly oxides and carbonyls, with only two halides), ωB97M-V is off by a mean of 0.20 eV (9.8%), which passes the limit of 12% that was set beforehand, as do its trends."], "members": [{"member": "Cr(C6H6)", "note": "Cr(C6H6)⁻ has 6 stretched or broken Cr–C bonds (4.41, 4.43, 5.73, 5.76, 6.81, 6.83 Å). Without the long bonds, its pieces are Cr (Hirshfeld charge -0.88) and C6H6 (Hirshfeld charge -0.12). So this value isn't comparable with an intact ion's.", "ωB97M-V": 0.63, "PBE0-D3(BJ)": 0.26, "r²SCAN-D4": 0.18, "B2GP-PLYP-D3(BJ)": 0.33, "CCSD(T)": 0.47}, {"member": "Cr(C6H6)(CO)2", "note": "The methods disagree on the spin of Cr(C6H6)(CO)2: the singlet is lower in B2GP-PLYP-D3(BJ), by up to 1.10 eV. The relaxed Cr(C6H6)(CO)2 is taken as the triplet in every method. In the reference determinant of B2GP-PLYP-D3(BJ), Cr(C6H6)(CO)2 is a mixture of spins (⟨S²⟩ is 2.70, against 2.00 for a pure triplet), which makes B2GP-PLYP-D3(BJ) less sure. Its own record has more doubts.", "ωB97M-V": 0.76, "PBE0-D3(BJ)": 0.97, "r²SCAN-D4": 1.29, "B2GP-PLYP-D3(BJ)": 1.0}, {"member": "Cr(C6H6)(CO)3", "note": "In ωB97M-V the anion lies above the neutral and a free electron, so it's at best metastable. The double hybrid lies 0.85 eV outside the other functionals' range for this value. Either side may be wrong, as where one determinant describes a species badly. In the reference determinant of B2GP-PLYP-D3(BJ), Cr(C6H6)(CO)3⁻ is a mixture of spins (⟨S²⟩ is 1.32, against 0.75 for a pure doublet), which makes B2GP-PLYP-D3(BJ) less sure.", "ωB97M-V": 0.0, "PBE0-D3(BJ)": 0.22, "r²SCAN-D4": 0.41, "B2GP-PLYP-D3(BJ)": -0.86}], "agreement": {"margin": 0.05, "all methods": {"on_each_member's_sign": {"agree": 2, "disagree": 1}, "on_each_pair's_order": {"agree": 2, "disagree": 1}}, "PBE0-D3(BJ) against ωB97M-V": {"on_each_member's_sign": {"agree": 2, "disagree": 0, "too_close_to_tell": 1}, "on_each_pair's_order": {"agree": 2, "disagree": 0, "too_close_to_tell": 1}, "mean_difference": 0.02, "mean_absolute_difference_as_percent_of_the_mean_size": 57.6, "mean_absolute_difference_in_changes_between_members_as_percent_of_their_mean_size": 77.6}, "r²SCAN-D4 against ωB97M-V": {"on_each_member's_sign": {"agree": 2, "disagree": 0, "too_close_to_tell": 1}, "on_each_pair's_order": {"agree": 2, "disagree": 1}, "mean_difference": 0.163, "mean_absolute_difference_as_percent_of_the_mean_size": 100.0, "mean_absolute_difference_in_changes_between_members_as_percent_of_their_mean_size": 128.9}, "B2GP-PLYP-D3(BJ) against ωB97M-V": {"on_each_member's_sign": {"agree": 2, "disagree": 0, "too_close_to_tell": 1}, "on_each_pair's_order": {"agree": 3, "disagree": 0}, "mean_difference": -0.307, "mean_absolute_difference_as_percent_of_the_mean_size": 100.7, "mean_absolute_difference_in_changes_between_members_as_percent_of_their_mean_size": 144.7}}}, {"quantity": "the peak of the total cross section for ionisation by electrons, in Å²", "methods_and_checks": ["The binary-encounter-Bethe (BEB) model, on PySCF's Hartree–Fock orbitals with its threshold moved to DFT's ionisation energy, or on G₀W₀'s levels from ωB97X-D3(BJ). Both have core potentials beyond Ne. On 1 measured peak cross section of a transition metal's compound, BEB on Hartree–Fock's levels is off by 0.30 Å² (2.0%), but that is too few to judge."], "members": [{"member": "Cr(C6H6)", "BEB on Hartree–Fock's levels": 16.8, "BEB on G₀W₀'s levels": 20.3}, {"member": "Cr(C6H6)(CO)2", "note": "The methods disagree on the spin of Cr(C6H6)(CO)2: the singlet is lower in B2GP-PLYP-D3(BJ), by up to 1.10 eV. The relaxed Cr(C6H6)(CO)2 is taken as the triplet in every method. In the reference determinant of B2GP-PLYP-D3(BJ), Cr(C6H6)(CO)2 is a mixture of spins (⟨S²⟩ is 2.70, against 2.00 for a pure triplet), which makes B2GP-PLYP-D3(BJ) less sure.", "BEB on Hartree–Fock's levels": 20.7, "BEB on G₀W₀'s levels": 25.2}, {"member": "Cr(C6H6)(CO)3", "BEB on Hartree–Fock's levels": 23.4, "BEB on G₀W₀'s levels": 27.6}], "agreement": {"BEB on G₀W₀'s levels against BEB on Hartree–Fock's levels": {"on_each_member's_sign": {"agree": 3, "disagree": 0}, "on_each_pair's_order": {"agree": 3, "disagree": 0}, "mean_difference": 4.07, "mean_absolute_difference_as_percent_of_the_mean_size": 20.0, "mean_absolute_difference_in_changes_between_members_as_percent_of_their_mean_size": 15.2}}}, {"quantity": "the mean static electronic polarisability, in Å³", "methods_and_checks": ["ωB97M-V without its VV10 term, in PySCF, with all electrons in x2c-TZVPPall and diffuse functions. The polarisability is the electronic part alone, from the dipole in small static fields. The check that follows covers only the members that are marked as within it. On 16 measured polarisabilities (of hydrides, halides, three metallocenes and OsO4), ωB97M-V is off by a mean of 0.31 Å³ (3.6%), which passes the limit of 6% that was set beforehand, as do its trends."], "members": [{"member": "Cr(C6H6)", "ωB97M-V": 21.4}, {"member": "Cr(C6H6)(CO)2", "note": "The methods disagree on the spin of Cr(C6H6)(CO)2: the singlet is lower in B2GP-PLYP-D3(BJ), by up to 1.10 eV. The relaxed Cr(C6H6)(CO)2 is taken as the triplet in every method. In the reference determinant of B2GP-PLYP-D3(BJ), Cr(C6H6)(CO)2 is a mixture of spins (⟨S²⟩ is 2.70, against 2.00 for a pure triplet), which makes B2GP-PLYP-D3(BJ) less sure.", "ωB97M-V": 19.4}, {"member": "Cr(C6H6)(CO)3", "ωB97M-V": 20.3}]}]}